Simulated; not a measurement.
{"film": "amorphous Ga–Zn oxide (Ga:Zn = 5:1)", "defect": "an oxygen vacancy", "series": "Oxygen vacancies in amorphous Ga–Zn oxide (Ga:Zn = 5:1), from site to site", "method": "Plane-wave PAW DFT in our DFT code, at the one k-point (¼, ¼, ¼) and at the film's own fixed lattice. r²SCAN found the structures, with the middle of a smooth cutoff at 330 eV in the searches and then at 540 eV. HSE06, DD-PBE0 and HISS are single points at those structures, at 510 eV. DD-PBE0 has 1/ε∞ = 0.309 of exact exchange, by the film's calculated ε∞, and HISS is a double range-separated hybrid. An even number of electrons was relaxed without spin, and then tested for a lower magnetic state in r²SCAN, but in the hybrids only at saddles with a narrow gap. \"HSE06, relaxed\" is no single point, but has each structure converged again in HSE06. At each charge DFT relaxed starting structures about the site, and for a full shell that stayed there a learned potential proposed more. The lowest form at the site was taken, which needn't be the lowest in the cell. Where hops were searched, it then settled, step by step, into any lower minimum that it reaches with its electrons kept, either over less than 0.2 eV or, if that minimum is no hop away, by a way no higher than its lowest hop. Values are for the settled form unless they say otherwise. A vacancy lies at that O site of the perfect film which is left over when all O are matched to those by the least movement, so it can move while trapped electrons stay on some of the same metals. An ionised one often settles at another site, and its main level then includes that move. Annealing, which wasn't done, would let an ionised one find lower sites and the glass close up further about it, and so raise its levels. A formation energy has the Fermi level at the conduction edge, counts O from ½O₂ and H from ½H₂ at rest, and has Kumagai and Oba's correction for a charge's images. A level (q/q′) is the Fermi level at which those charges tie. Levels are counted from the same method's conduction edge in the perfect cell, with its atoms at rest, so a negative one is in the gap and a positive one in the band. That edge is at Γ, from a 2×2×2 mesh. Electrons that spread over more than a quarter of the atoms are the band's, and give no value. Atoms' shares and charges, lengths and harmonic wavenumbers are r²SCAN's. A free energy adds the ideal gas and three modes for each atom that comes or goes, and no other change in the film's vibrations or edges. To see whether the glass itself had relaxed, each full shell's form was undone, with any missing O put back in the best of up to 25 holes. A form one hop away wasn't, and may include such a gain. It's the end of one of the lowest few hops, and others may end lower. In, Ga and Zn count as bonded to O within 2.65, 2.35 and 2.5 Å, and to H within 2.45, 2.2 and 2.25. A bond to O is broken or made if it passes that by 0.15 Å on both sides. Coordinates are in Å from the O, the vacant site, the H or the middle of two H.", "film's_making": "The film is modelled by 8 cubic, periodic and stoichiometric cells of 174 atoms, with no surface and no hydrogen of their own. A learned potential cooled each from a melt, at 10 K/ps from 1,900 to 700 K, at no pressure. r²SCAN relaxed the cells to zero pressure, though a cube keeps a shear stress of about 1 GPa, and aged them: it put a vacancy (neutral, and +2) or a proton at each O, or a hydride beside each metal atom, relaxed, undid that and relaxed again, and kept any form that was over 0.04 eV lower with no O–O or metal–metal bond. A wider search can still find lower ones. A sputtered or ALD film isn't made so, and its structure may differ.", "known_errors": "At 34 sites r²SCAN's search was repeated with twice the effort and another seed. Of their 60 forms, 49 kept their energy within 0.05 eV. Seven came out lower, by up to 0.4 eV (about 30% of r²SCAN's gap), and four higher, by up to 0.75. Forms in five compositions were relaxed again in cells eight times as large, in r²SCAN at the lower cutoff and with no new search. Some bare vacancies then gave their electrons to the band, and fell by 0.4 to 1.5 eV (30% of r²SCAN's gap or more), so the small cell can hold forms that a film wouldn't. They were all three neutral ones whose filled level lay within 0.3 eV of the conduction edge, three of 13 from there to 0.7, and seven of nine at +1 within 0.6, but none of 13 deeper forms. With electrons kept at the defect, 39 levels moved by 0.05 eV (root mean square; 4% of that gap), and 81 formation energies by 0.06, but 20 others, in which more than five atoms move over 0.5 Å, by 0.18 (15%). At the same structures, 16 r²SCAN levels differed in VASP by 0.04 eV, and 40 formation energies by 0.07 (root mean squares; 3 and 5% of the gap). From each method's conduction edge, 29 levels lay on average 0.57 eV higher in r²SCAN than in the RPA with G₀W₀'s edge, and 0.40 higher in HSE06 (19 and 14% of G₀W₀'s gap). DD-PBE0's and HISS's differed from the RPA's by 2 and 5% of it (root mean squares), though their gaps are 17% wider. Where the ionised vacancy barely stays at its site, how far it settles depends on the search. ", "lab_check": "We found no measured thermodynamic level or formation energy of this defect in an amorphous film, so those and their trends with composition are unchecked. In crystalline ZnO, each method makes the vacancy deep, with no stable +1 charge, as is observed. Its filled level's depth there was 32% (1.0 eV) less than its absorption peak's energy in HSE06, which misses our bar of 0.8 eV, and 9 to 11% less in DD-PBE0 and HISS. With no bar set, 53 neutral vacancies' filled levels in amorphous InGaZnO₄ were compared with the mean optical depths of states in two sorts of transistor, which were put down to vacancies only by comparison with DFT. On average HSE06's were 17 and 31% too shallow, DD-PBE0's 36 and 13% too deep, and HISS's within 15%. HSE06's gap of amorphous InGaZnO₄ is 21% under measured ones, and DD-PBE0's and HISS's are 8 to 9% over.", "cell": {"atoms": "Ga60 Zn12 O102", "side_Å": 12.83, "film's_density_g/cm³": 5.2}, "site": "cell 3, site 145 (Ga3), an O that was chosen at random, apart from its cell's others, but its defect then led to a lower form of the cell, in which it needn't be a typical one", "that_O_in_the_perfect_film": {"its_metals_(and_how_many_O_each_has)": "Ga at 1.82 Å (4 O), Ga at 1.88 Å (5 O), Ga at 1.89 Å (5 O)", "Bader_charge_e": -1.34, "electron's_potential_energy_over_the_mean_at_O_eV": 0.38, "atoms_within_3.5_Å_xyz": "O 0.00 0.00 0.00; Ga -1.10 0.59 1.32; Ga -0.12 -1.55 -1.05; Ga 1.55 0.73 -0.80; O 1.63 -0.94 -1.74; O 1.94 1.55 0.94; O -1.30 -0.75 -2.21; O -1.19 2.36 0.81; O 0.51 2.02 -1.83; O -0.86 -2.67 0.32; O 2.31 -1.13 1.20; Ga 1.76 0.20 2.22; O -0.03 0.21 2.83; O -2.65 -0.38 1.26; Zn -1.34 1.14 -2.47; Ga -2.55 -2.18 0.77"}, "cell's_gap_eV": {"r²SCAN": 2.15, "HSE06": 3.31, "DD-PBE0": 4.63, "HISS": 4.35, "HSE06, relaxed": 3.3}, "calculated_static_permittivity_in_the_correction": 11.0, "charges": [{"charge": "+2", "starting_structures": "27, of which 1 went to another place or bonding", "film's_change": {"furthest_move": "Ga by 0.86 Å", "move_over_0.5_Å": "1 Ga and 1 O", "bonds_broken": "1 Ga–O", "bonds_made": "1 Ga–O and 1 Zn–O"}, "atoms_within_3.5_Å_xyz": "Ga 0.01 -1.67 -1.04; Ga 1.73 0.85 -0.95; O 1.55 1.41 0.82; O -1.10 -0.63 -2.04; O 1.65 -0.91 -1.54; O 1.75 -1.27 1.26; Ga -1.59 0.95 1.94; Ga 1.53 0.17 2.23; O -0.75 -2.61 0.34; O 0.58 2.00 -1.84; O -1.24 2.38 0.79; O -2.58 -0.35 1.14; O -0.19 0.32 2.98; Zn -1.80 1.12 -2.38; Ga -2.48 -2.16 0.72; Ga -0.49 3.33 -0.89", "formation_energy_eV": {"r²SCAN": 4.33, "HSE06": 4.68, "DD-PBE0": 5.85, "HISS": 5.72, "HSE06, relaxed": 4.71}, "of_which_the_images'_correction_in_r²SCAN_eV": 0.46, "a_lower_form_one_hop_away": {"hop": "the vacancy moves", "barrier_in_r²SCAN_eV": 0.5, "formation_energy_eV": {"r²SCAN": 4.16, "HSE06": 4.54, "DD-PBE0": 5.75, "HISS": 5.72, "HSE06, relaxed": 4.58}}}, {"charge": "+1", "starting_structures": "5, of which 4 gave electrons to the conduction band", "trapped_electrons": {"of_the_highest_filled_level": "Ga with 3 O has 30% (and gains 0.49 e), Ga with 4 O has 11% (and gains 0.19 e)", "closest_of_those_metals": "Ga–Ga at 3.13 Å, against 3.34 in the perfect film"}, "film's_change": {"furthest_move": "O by 0.33 Å"}, "trapped_electrons'_Kohn–Sham_level_eV": {"r²SCAN": -1.27, "HSE06": -1.92, "DD-PBE0": -3.06, "HISS": -2.54, "HSE06, relaxed": -1.92}, "formation_energy_eV": {"r²SCAN": 4.96, "HSE06": 5.11, "DD-PBE0": 5.79, "HISS": 5.94, "HSE06, relaxed": 5.13}, "of_which_the_images'_correction_in_r²SCAN_eV": 0.13}, {"charge": "0", "starting_structures": "38, of which 4 gave electrons to the conduction band", "trapped_electrons": {"of_the_highest_filled_level": "Ga with 3 O has 25% (and gains 0.78 e), Ga with 4 O has 14% (and gains 0.41 e)", "closest_of_those_metals": "Ga–Ga at 2.60 Å, against 3.34 in the perfect film"}, "film's_change": {"furthest_move": "Ga by 0.47 Å"}, "atoms_within_3.5_Å_xyz": "Ga -0.93 0.36 0.95; Ga -0.16 -1.38 -0.82; Ga 1.61 0.85 -0.88; O 1.58 -0.86 -1.59; O 1.74 1.48 0.89; O -1.28 -0.68 -2.13; O -1.19 2.26 0.72; O 2.11 -1.21 1.21; O -0.10 0.15 2.73; O 0.48 2.03 -1.83; Ga 1.70 0.16 2.22; O -0.91 -2.67 0.40; O -2.67 -0.38 1.20; Zn -1.38 1.20 -2.48", "trapped_electrons'_Kohn–Sham_level_eV": {"r²SCAN": -1.32, "HSE06": -2.02, "DD-PBE0": -3.15, "HISS": -2.61, "HSE06, relaxed": -2.06}, "formation_energy_eV": {"r²SCAN": 4.16, "HSE06": 3.97, "DD-PBE0": 4.11, "HISS": 4.44, "HSE06, relaxed": 3.96}, "a_lower_form_one_hop_away": {"hop": "the vacancy moves", "barrier_in_r²SCAN_eV": 2.02, "formation_energy_eV": {"r²SCAN": 2.81, "HSE06": 2.63, "DD-PBE0": 2.74, "HISS": 3.0, "HSE06, relaxed": 2.63}}}], "level_(+2/0)_from_the_conduction_edge_eV": {"r²SCAN": -0.08, "HSE06": -0.36, "DD-PBE0": -0.87, "HISS": -0.64, "HSE06, relaxed": -0.38}, "that_level_with_the_lower_forms_one_hop_away_eV": {"r²SCAN": -0.67, "HSE06": -0.96, "DD-PBE0": -1.51, "HISS": -1.36, "HSE06, relaxed": -0.98}, "stable_charge_at_the_conduction_edge,_before_any_hop": {"r²SCAN": "0", "HSE06": "0", "DD-PBE0": "0", "HISS": "0", "HSE06, relaxed": "0"}, "those_methods_agree_on_it": true, "levels_with_every_charge_at_the_chosen_site_eV": {"(+2/+1)": {"r²SCAN": 0.63, "HSE06": 0.43, "DD-PBE0": -0.06, "HISS": 0.22, "HSE06, relaxed": 0.41}, "(+1/0)": {"r²SCAN": -0.8, "HSE06": -1.14, "DD-PBE0": -1.68, "HISS": -1.5, "HSE06, relaxed": -1.17}}, "correlation_energy_U_there,_the_second_electron's_level_less_the_first's_eV": {"r²SCAN": -1.44, "HSE06": -1.58, "DD-PBE0": -1.62, "HISS": -1.72, "HSE06, relaxed": -1.58}, "notes": ["Adding this defect and undoing it lowered the cell by 0.24 eV in r²SCAN, so the search began again from the lower cell, in which the chosen O may have moved, and all values are counted from that."], "note_on_the_runs": "A run of rough relaxations has up to four, with the time of all and the steps of the longest.", "run_times": ["rough r²SCAN relaxations of a search, in our DFT code, 31 runs (173 to 174 atoms): 55 to 2,089 s each on 4 vCPUs (AMD EPYC, Intel Xeon).", "relaxations with a learned potential, and not DFT, 4 runs (173 atoms): 5 to 6 s each on one shared H100.", "rough r²SCAN relaxations of a search, in our DFT code, 32 runs (173 to 174 atoms): 10 to 36 s each on one H100.", "r²SCAN relaxation and single point, in our DFT code, 5 runs (173 to 174 atoms): 13 to 20 s each on one H100.", "single points in HSE06, DD-PBE0, HISS, with the search for lower states, in our DFT code, 4 runs (173 to 174 atoms): 37 to 92 s each on one H100.", "HSE06 relaxation and single point, in our DFT code, 4 runs (173 to 174 atoms): 20 to 41 s each on one H100.", "the molecule O₂ in each method, in our DFT code (2 atoms): 44 s on one H200.", "r²SCAN force constants by finite differences, in our DFT code (174 atoms): 449 s on 8 vCPUs (AMD EPYC 9755).", "single points in r²SCAN, HSE06, DD-PBE0, HISS, with the search for lower states, in our DFT code (174 atoms): 126 s on one H100.", "single points in HSE06, with the search for lower states, in our DFT code (174 atoms): 39 s on one H100.", "r²SCAN relaxation and single point, in our DFT code (174 atoms): 388 s on 8 vCPUs (Intel Xeon)."]}